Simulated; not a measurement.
{"formula": "CsPaMoO6", "space_group": "Imma", "property": "relaxed structure and formation energy", "method": {"name": "r²SCAN", "program": "dft", "known_error": "On compounds of Pa to Cm in our tests, with or without rVV10, it missed over 50 measured formation enthalpies by 0.07 to 0.08 eV per atom and 147 volumes by 2.2% on average. Its competing phases and elements may have used any of our builds. Put on one zero, their energies agreed within 0.13 meV per atom in nine of ten, but about one magnetic run in fifty ended in another state."}, "notes": ["The values with spin–orbit coupling rest on a further run, with no atom moved. All the others leave it out. With Pa to Cm we haven't tested the coupling's effect on the formation energy against measurement, and it can differ much between functionals and between programs.", "The hull is built from a list of measured and predicted phases of these elements, in the same method. Most of those were relaxed by a learned potential and then loosely by DFT, which in a few left the potential's cell as it was.", "In our tests the cohesive energies of 22 transition metals missed by 0.4 eV per atom on average, and a compound carries its elements' errors in proportion.", "In our tests the cohesive energies of Th to Cm missed by up to 1 eV per atom.", "A label such as O1 counts that element's sites, in the structure's order.", "The formation energy is relative to bcc Cs, tetragonal Pa, bcc Mo and O₂ molecules.", "Our list of phases has no other structure of this formula, so none was compared.", "Few compounds of Pa have been made, so a missing competing phase is likelier than usual.", "Protactinium has no stable isotope, so this crystal is radioactive.", "Where empty 5f levels set the gap, that in r²SCAN can be far narrower than a hybrid functional's, and we haven't tested it against measurement.", "With spin–orbit coupling a gap in r²SCAN is usually too narrow, so it needn't be nearer the real one than the gap without."], "values": {"formation_energy_eV_per_atom": -2.794, "energy_above_hull_meV_per_atom": 78, "cohesive_energy_eV_per_atom": 6.1, "band_gap_eV": 1.75, "gap_is_direct": false, "least_direct_gap_eV": 1.78, "density_g_per_cm3": 5.78, "volume_Å3_per_atom": 17.74, "magnetic_order": "none", "formation_energy_with_spin_orbit_eV_per_atom": -2.808, "band_gap_with_spin_orbit_eV": 1.59, "least_direct_gap_with_spin_orbit_eV": 1.59, "dimensions_of_bonding": 3, "is_polar": false, "nearest_neighbours_Å": {"Mo–O": 1.9, "Pa–O": 2.15, "Cs–O": 3.37}, "neighbours": {"Cs": "12 O at 3.37 to 3.74 Å [6 more O at 4.09 to 4.12 Å]", "Pa": "6 O (2 at 2.15 and 4 at 2.18 Å) [PaO₆ octahedron]", "Mo": "6 O (4 at 1.90 and 2 at 1.92 Å) [MoO₆ octahedron]", "O1": "2 Mo at 1.92 Å (153° apart) and 1 Cs at 3.47 Å", "O2": "2 Pa at 2.15 Å (134° apart) and 3 Cs (1 at 3.37 and 2 at 3.74 Å)", "O3": "1 Mo at 1.90 Å, 1 Pa at 2.18 Å and 2 Cs at 3.40 and 3.67 Å"}, "shortest_distances_of_other_pairs_Å": {"Mo–Mo": 3.72, "Pa–Mo": 3.84, "Pa–Pa": 3.95}, "lowest_mixture_of_other_formulas": [{"formula": "Cs2Mo2O7", "space_group": "P2_1/c", "share_of_atoms": 0.611, "formation_energy_eV_per_atom": -2.251}, {"formula": "Pa2O5", "space_group": "R-3m", "share_of_atoms": 0.389, "formation_energy_eV_per_atom": -3.848, "structure_is_from": "our own calculations"}], "energy_above_that_mixture_meV_per_atom": 78}, "structure": {"cell": {"a": 7.445, "b": 7.907, "c": 10.846}, "sites": [["Cs", "4e", 0, 0.25, 0.6118], ["Pa", "4a", 0, 0, 0], ["Mo", "4c", 0.25, 0.25, 0.25], ["O", "4e", 0, 0.25, 0.292], ["O", "4e", 0, 0.25, 0.9229], ["O", "16j", 0.2076, 0.0791, 0.1299]], "relaxed_in": "r²SCAN", "before_relaxation": {"source": "a calculated one from the Alexandria database", "space_group": "Imma", "cell": {"a": 7.534, "b": 7.975, "c": 11.025}, "sites": [["Cs", "4e", 0, 0.25, 0.6184], ["Pa", "4a", 0, 0, 0], ["Mo", "4c", 0.25, 0.25, 0.25], ["O", "4e", 0, 0.25, 0.2954], ["O", "4e", 0, 0.25, 0.9251], ["O", "16j", 0.2037, 0.0777, 0.1304]]}}, "notes_on_the_results": {"notes": ["DFT reaches this structure both by itself and after a learned potential has taken the relaxation's first steps. No distortion of lower symmetry was looked for, except any that an order of spins or orbitals brings, so the crystal may be unstable against one.", "Through its 6 O, Pa shares corners with 2 Pa (Pa–O–Pa 134°) and 4 Mo. Through its 6 O, Mo shares corners with 4 Pa and 2 Mo (Mo–O–Mo 153°). That count leaves out Cs.", "No moments survive from a start with parallel spins.", "The band gap is indirect, from the zone-boundary point k = (0, 0.5, 0.5) to the zone-boundary point k = (0, 0, 1). The least direct gap lies at the zone-boundary point k = (0, 0, 1). Here k is in the reciprocal axes of the conventional cell."]}, "run_times": {"relaxation_and_ground_state": ["The learned potential PET-MAD, first guess at the structure, which DFT may not use (18 atoms): 17 s on 4 vCPUs (AMD EPYC).", "r²SCAN single point, 4 runs (18 atoms): from 13 s (3×3×3 k-mesh) to 22 s (3×3×3 k-mesh, spin-polarised) on 4 vCPUs (Intel Xeon), summing to 77 s.", "r²SCAN relaxation, 2 runs (18 atoms, 3×3×3 k-mesh): 19 s (5 steps) and 22 s (6 steps) on 4 vCPUs (Intel Xeon).", "r²SCAN single point with band energies (18 atoms, 3×3×3 k-mesh, bands at 56 k-points): 17 s on 16 vCPUs (Intel Xeon).", "r²SCAN single point with band energies (18 atoms, 3×3×3 k-mesh, bands at 30 k-points): 19 s on 4 vCPUs (Intel Xeon).", "r²SCAN+SOC single point with band energies, 2 runs (18 atoms, 3×3×3 k-mesh): 13 s (bands at 9 k-points) and 19 s (with a search for the band edges over many further k-points) on 16 vCPUs (Intel Xeon).", "Together these used 23 vCPU-minutes."]}}